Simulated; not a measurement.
{"formula": "FePd8Ga2", "space_group": "C2/m", "property": "electric field gradients and quadrupole couplings", "method": {"name": "r²SCAN", "program": "our DFT code", "known_error": "In our tests on 74 crystals, none a known magnet or with a U, 83 quadrupole couplings lay typically 10% from the measured ones, but small ones can be far off, and in four salts with nearly degenerate d orbitals Fe's Mössbauer splittings were mostly 1.6 to 3 times too large."}, "notes": ["The gradients are for atoms at rest. Vzz is the tensor's principal value of largest size. A coupling is the size of eQVzz/h, for the isotope's tabulated quadrupole moment Q (Stone, IAEA, INDC(NDS)-0833, 2021). A site's number counts its element's sites in the structure's order.", "The gradients are those of the magnetic state, whose order, uneven filling of the orbitals or slight distortion can give a site a gradient or an asymmetry that the structure's symmetry forbids. Where it makes a site's atoms differ, the largest is given. An NQR line leaves out the hyperfine field of that order, which would split it.", "The remaining notes are on the crystal's structure and ground state.", "r²SCAN puts the magnetic metals Cr, Fe and Co too low in energy beside many of their compounds, so one that has been made can seem unstable, most of all where that element is among its competing phases.", "r²SCAN can give a metal moments that are too large, or that the real one lacks, and can choose the wrong order."], "caution": "Some of these results are doubtful; see the notes after them.", "structure": {"cell": {"a": 13.563, "b": 4.075, "c": 6.204, "beta": 110.19}, "sites": [["Fe", "2a", 0, 0, 0], ["Pd", "4i", 0.1037, 0, 0.4601], ["Pd", "4i", 0.1744, 0, 0.9298], ["Pd", "4i", 0.3443, 0, 0.7821], ["Pd", "4i", 0.4624, 0, 0.2625], ["Ga", "4i", 0.2874, 0, 0.3404]], "relaxed_in": "r²SCAN", "starting_structure": "a calculated one from the Alexandria database"}, "values": {"sites": {"Fe": {"Vzz_1e21_V_per_m2": -4.96, "asymmetry": 0.49}, "Pd1": {"Vzz_1e21_V_per_m2": 2.15, "asymmetry": 0.03, "isotope": "105Pd", "quadrupole_coupling_size_MHz": 34.4, "highest_NQR_line_MHz": 10.3}, "Pd2": {"Vzz_1e21_V_per_m2": -1.68, "asymmetry": 0.74, "isotope": "105Pd", "quadrupole_coupling_size_MHz": 26.8, "highest_NQR_line_MHz": 7.41}, "Pd3": {"Vzz_1e21_V_per_m2": -4.69, "asymmetry": 0.89, "isotope": "105Pd", "quadrupole_coupling_size_MHz": 74.8, "highest_NQR_line_MHz": 20.2}, "Pd4": {"Vzz_1e21_V_per_m2": 3.64, "asymmetry": 0.27, "isotope": "105Pd", "quadrupole_coupling_size_MHz": 58.1, "highest_NQR_line_MHz": 17.2}, "Ga": {"Vzz_1e21_V_per_m2": -3.47, "asymmetry": 0.98, "isotope": "69Ga", "quadrupole_coupling_size_MHz": 14.3, "highest_NQR_line_MHz": 8.24}}}, "ground_state": {"method": "r²SCAN", "program": "our DFT code", "energy_above_hull_meV_per_atom": 48, "magnetic_order": "ferromagnetic", "kind_of_order_is_decided_in_this_method": false}, "notes_on_the_results": {"notes": ["By Löwdin's projections, Ga's p orbital along the axis of Vzz holds 0.77 electrons, and the two across it 0.71 each on average. These counts move charge from anions to cations, so they compare only between sites with like neighbours, and to about 0.03 electron. In our tests an imbalance of under 0.2 electron followed the gradient poorly.", "The gradient at Pd1, Pd2, Pd3 and Pd4 is what is left of large parts that cancel. In our repeats of gradients over 0.3 × 10²¹ V/m² that passed our other checks, our DFT code's and VASP's sizes differed by over a quarter at 3 of 36 sites of Pd and 12 of 55 of Pt.", "At Fe, Pd1, Pd2, Pd3 and Pd4, a coarser mesh of k-points may change the gradient by up to a quarter, or by 0.04 × 10²¹ V/m² where it is small.", "Where the asymmetry is near 1, Vzz's sign and axis say little.", "The remaining notes are on the crystal's structure and ground state.", "The magnetic order is undecided, since the lowest states are too close to rank with confidence."]}, "run_times": {"this_property": ["Our DFT code, r²SCAN single point with electric field gradients, 2 runs (11 atoms, spin-polarised): 53 s (576 k-points) and 99 s (1,250 k-points) on 16 vCPUs (AMD EPYC).", "Our DFT code, r²SCAN single point (11 atoms, 576 k-points, spin-polarised): 70 s on 16 vCPUs (AMD EPYC).", "Together these used 59 vCPU-minutes."]}}